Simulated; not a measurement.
{"formula": "Rb2VCl5", "space_group": "Fmm2", "property": "effective masses", "method": {"name": "r²SCAN+U+rVV10 without spin–orbit coupling or phonons, as the bare bands' conductivity masses, averaged over each edge's carriers at 300 K", "program": "The DFT code and BoltzTraP2 26.3.1"}, "notes": ["A carrier's mass is the harmonic mean over directions.", "The distance to the next band is the least at one k-point, among the states within 0.1 eV of the edge.", "The moments are held in their order, which a real crystal may have lost at 300 K. Another order, even of nearly the same energy, can halve or double a heavy mass.", "Values are capped at 50 mₑ. A heavier mass is only rough, and the interpolation's noise can make it far too light.", "These masses can depend strongly on the U, and with the same U two codes differed by a quarter in one of our tests. Real carriers in such a crystal may hop as small polarons, which are left out.", "The remaining notes are on the crystal's structure and ground state.", "In our tests on five chlorides and bromides, the gap in r²SCAN with a U was up to 1.5 eV too narrow.", "r²SCAN+U+rVV10 can choose the wrong magnetic order, or give one to a crystal that really has none."], "caution": "Some of these results are doubtful; see the notes after them.", "values": {"electron_mass_mₑ": "over 50", "electron_masses_by_direction_mₑ": {"along a": "over 50", "along c": "over 50", "along b": "over 50"}, "electron_density_of_states_mass_mₑ": 22, "effective_density_of_conduction_states_at_300_K_per_cm3": 2.6e+21, "distance_to_the_next_conduction_band_of_its_spin_eV": 0.42, "hole_mass_mₑ": 11, "hole_masses_by_direction_mₑ": {"along b": 5.8, "along c": 10, "along a": "over 50"}, "hole_density_of_states_mass_mₑ": 8.1, "effective_density_of_valence_states_at_300_K_per_cm3": 5.8e+20, "distance_to_the_next_valence_band_of_its_spin_eV": 0.06}, "structure": {"cell": {"a": 10.192, "b": 10.597, "c": 9.04}, "sites": [["Rb", "8b", 0.25, 0.25, 0], ["V", "4a", 0, 0, 0.2107], ["Cl", "4a", 0, 0, 0.9664], ["Cl", "8c", 0, 0.2268, 0.2378], ["Cl", "8d", 0.2167, 0, 0.2811]], "relaxed_in": "r²SCAN+U+rVV10 (U = 1 eV on V)", "starting_structure": "a calculated one from the Alexandria database"}, "ground_state": {"method": "r²SCAN+U+rVV10", "program": "dft", "energy_above_hull_meV_per_atom": 69, "magnetic_order": "antiferromagnetic"}, "notes_on_the_results": {"notes": ["Electrons: 66 mₑ along a, 470 along c and 5000 along b, with a harmonic mean of 170. Their density-of-states mass, with all bands and valleys, is 22.1 mₑ. At the edge's own wavevector, the next band of its spin lies 0.47 eV higher. Among the states within 0.1 eV of the edge, that vertical distance falls to about 0.42 eV.", "Holes: 5.80 mₑ along b, 9.99 along c and 13000 along a, with a harmonic mean of 11.0. Their density-of-states mass, with all bands and valleys, is 8.08 mₑ. At the edge's own wavevector, the next band of its spin lies 0.19 eV lower. Among the states within 0.1 eV of the edge, that vertical distance falls to about 0.06 eV.", "The gap of these bands, 1.64 eV, is well under HSE06's, 3.02, but HSE06 can overstate the gaps of such compounds, so either may be the nearer.", "The magnetic cell is twice as large as the crystal's primitive cell. That folds the bands, so the next band can be the same one, brought from another wavevector.", "The remaining notes are on the crystal's structure and ground state.", "The crystal's relaxation moved far from the starting structure."], "on_the_method": {"known_error": "We have no test on magnets or on bands as narrow as its electrons' and holes', whose masses depend strongly on the functional and the U, and whose real carriers often hop as small polarons."}}, "run_times": {"this_property": ["r²SCAN+U+rVV10 single point with band energies, 5 runs (16 atoms, 96 k-points, spin-polarised): from 20 s (bands at 26 k-points) to 2.9 min (bands at 320 k-points) on 16 vCPUs (Intel Xeon), summing to 7.4 min.", "BoltzTraP2, band interpolation and Boltzmann transport (16 atoms, 8 bands, 68 irreducible k-points): 2 s on 4 vCPUs (AMD EPYC).", "Together these used 2.0 vCPU-hours."]}}